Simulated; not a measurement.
{"formula": "YScCr2O6", "space_group": "R3", "property": "band gap", "method": {"name": "HSE06, without phonons or spin–orbit coupling", "program": "dft", "known_error": "In our tests on 44 magnetic insulators of 3d metals, HSE06 missed the measured gap, mostly an edge of absorption, by 0.7 eV on average, and was usually too wide."}, "notes": ["Whether the gap is direct is judged in the zone of the magnetic cell, which is twice as large as the crystal's primitive cell and folds its bands.", "Excitations within a partly filled d shell can absorb light far below this gap.", "The remaining notes are on the crystal's structure and ground state.", "r²SCAN+U can choose the wrong magnetic order, or give one to a crystal that really has none."], "structure": {"cell": {"a": 5.29, "c": 13.541}, "sites": [["Y", "3a", 0, 0, 0], ["Sc", "3a", 0, 0, 0.4866], ["Cr", "3a", 0, 0, 0.2746], ["Cr", "3a", 0, 0, 0.7774], ["O", "9b", 0.0134, 0.3824, 0.5343], ["O", "9b", 0.0201, 0.607, 0.0373]], "relaxed_in": "r²SCAN+U (U = 1 eV on Cr)", "starting_structure": "a calculated one from the Alexandria database"}, "values": {"band_gap_eV": 4.61, "gap_type": "indirect", "least_direct_gap_eV": 4.68, "sizes_of_the_largest_moments_within_atomic_spheres_μB": {"Cr": 2.44}}, "ground_state": {"method": "r²SCAN+U", "program": "dft", "energy_above_hull_meV_per_atom": 63, "band_gap_eV": 3.09, "magnetic_order": "antiferromagnetic"}, "run_times": {"this_property": ["HSE06 single point with band energies (20 atoms, 32 k-points, bands at 1 k-point, spin-polarised): 75 s on 16 vCPUs (AMD EPYC)."]}}